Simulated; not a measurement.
{"material": "amorphous Sr₀.₈Hf₀.₂O₁.₂ on GaN", "family": "amorphous insulators on GaN and silicon carbide", "design": {"channel": "GaN", "host": "Sr", "guest": "Hf", "share": 0.2, "nitrogen": 0}, "what": "one periodic stack of amorphous Sr₀.₈Hf₀.₂O₁.₂ and GaN(0001), with two interfaces", "formula": "Ga120Hf10Sr40H18N120O69", "method": "Quenched from the melt with the learned potential PET-MAD, and partly relaxed in r²SCAN with the channel's inner planes held. The barriers use this stack's line-up, HSE06 edges for the channel, and dielectric-dependent PBE0 edges for the vibrating glass. The channel is two mirrored halves, whose backs are capped with hydrogen and face each other across a gap.", "check_against_measurements": {"summary": "Barriers for holes were compared with 18 photoemission values from three groups, mostly of simple oxides on GaN. A change of insulator within one group's values was 0.63 eV off, against 1.03 eV for predicting no change, but among the metal oxides alone it was hardly better than predicting no change. Barriers for electrons failed the same check (1.6 eV off, no better than no change), and oxynitrides, the interface's own dipole and the other properties are unchecked.", "properties": {"barrier for holes": {"bar": "missed, with an error in a change of 0.63 eV, where 0.5 was allowed and predicting no change gives 1.03", "least_change_taken_as_resolved": "0.65 eV"}}, "failed": {"barrier for electrons": "an error in a change of 1.63 eV, against a bar of 0.50 and 1.60 for predicting no change"}}, "known_limit": "Against 12 measured cases on GaN and SiC, ten of this method's conduction edges were within about 0.8 eV, as often high as low. MgO's was about 3 eV too low, and that of an oxide of Al and Ti 1.5 eV too high. So a change in the barrier for electrons between insulators was no better than predicting none.", "caveats": ["By our own rule, a cell is partly crystallised if its cations' strongest Bragg peak is over half a perfect crystal's. Glassy ones have 0.15 to 0.4 of it, and some lie between.", "The hybrid's gaps of these glasses can miss those of real films by about 2 eV either way. Silica's is 9.9 eV against a measured 8.9 (Afanas'ev and Stesmans, 2000), and MgO's barriers on GaN are 2.3 eV for holes and 0.1 for electrons, against a measured 1.2 and 2.8 (Supardan and colleagues, 2019)."], "quench_ps": 13.8, "partly_crystallised": false, "strongest_bragg_peak_of_the_cations": 0.308, "barriers_ev": {"electrons": 1.448, "holes": 0.212}, "r2scan_gap_at_one_k_point_ev": 1.339, "largest_force_left_ev_angstrom": 0.132, "structure_from_learned_potential": {"lattice_angstrom": [[9.567, 5.524, 0.0], [-9.567, 5.524, 0.0], [0.0, 0.0, 51.57]], "sites_fractional": [["Ga", 0.0129, 0.5026, 0.5458], ["Ga", 0.1633, 0.8413, 0.5426], ["Ga", 0.0009, 0.0042, 0.5438], ["Ga", 0.1776, 0.3278, 0.5474], ["Ga", 0.3382, 0.6657, 0.5447], ["Ga", 0.353, 0.175, 0.5425], ["Ga", 0.4999, 0.5063, 0.5343], ["Ga", 0.6743, 0.8405, 0.5445], ["Ga", 0.4882, 0.9836, 0.5454], ["Ga", 0.6515, 0.3202, 0.5444], ["Ga", 0.8217, 0.645, 0.5452], ["Ga", 0.8284, 0.1783, 0.5456], ["N", 0.1728, 0.674, 0.5322], ["N", 0.3344, 0.0002, 0.5308], ["N", 0.1771, 0.1652, 0.5318], ["N", 0.3293, 0.4986, 0.5307], ["N", 0.5031, 0.8285, 0.5313], ["N", 0.507, 0.3444, 0.5283], ["N", 0.671, 0.6711, 0.5312], ["N", 0.8353, 0.0107, 0.5322], ["N", 0.6531, 0.1567, 0.532], ["N", 0.8331, 0.4845, 0.5329], ["N", 0.9871, 0.8245, 0.5325], ["N", 0.0095, 0.3335, 0.5338], ["Ga", 0.1674, 0.6676, 0.4941], ["Ga", 0.334, 0.9997, 0.4933], ["Ga", 0.168, 0.1669, 0.4941], ["Ga", 0.3292, 0.4995, 0.4926], ["Ga", 0.5004, 0.8331, 0.4938], ["Ga", 0.5009, 0.3324, 0.4913], ["Ga", 0.6705, 0.6705, 0.4927], ["Ga", 0.8337, 0.0022, 0.4943], ["Ga", 0.6649, 0.1647, 0.4941], ["Ga", 0.8337, 0.4975, 0.4944], ["Ga", 0.9981, 0.8324, 0.4942], ["Ga", 0.0013, 0.333, 0.495], ["N", 0.0, 0.5, 0.4813], ["N", 0.1667, 0.8333, 0.4813], ["N", 0.0, 0.0, 0.4813], ["N", 0.1667, 0.3333, 0.4813], ["N", 0.3333, 0.6667, 0.4813], ["N", 0.3333, 0.1667, 0.4813], ["N", 0.5, 0.5, 0.4813], ["N", 0.6667, 0.8333, 0.4813], ["N", 0.5, 0.0, 0.4813], ["N", 0.6667, 0.3333, 0.4813], ["N", 0.8333, 0.6667, 0.4813], ["N", 0.8333, 0.1667, 0.4813], ["Ga", 0.0, 0.5, 0.4433], ["Ga", 0.1667, 0.8333, 0.4433], ["Ga", 0.0, 0.0, 0.4433], ["Ga", 0.1667, 0.3333, 0.4433], ["Ga", 0.3333, 0.6667, 0.4433], ["Ga", 0.3333, 0.1667, 0.4433], ["Ga", 0.5, 0.5, 0.4433], ["Ga", 0.6667, 0.8333, 0.4433], ["Ga", 0.5, 0.0, 0.4433], ["Ga", 0.6667, 0.3333, 0.4433], ["Ga", 0.8333, 0.6667, 0.4433], ["Ga", 0.8333, 0.1667, 0.4433], ["N", 0.1667, 0.6667, 0.4309], ["N", 0.3333, 1.0, 0.4309], ["N", 0.1667, 0.1667, 0.4309], ["N", 0.3333, 0.5, 0.4309], ["N", 0.5, 0.8333, 0.4309], ["N", 0.5, 0.3333, 0.4309], ["N", 0.6667, 0.6667, 0.4309], ["N", 0.8333, 1.0, 0.4309], ["N", 0.6667, 0.1667, 0.4309], ["N", 0.8333, 0.5, 0.4309], ["N", 0.0, 0.8333, 0.4309], ["N", 1.0, 0.3333, 0.4309], ["Ga", 0.1667, 0.6667, 0.393], ["Ga", 0.3333, 1.0, 0.393], ["Ga", 0.1667, 0.1667, 0.393], ["Ga", 0.3333, 0.5, 0.393], ["Ga", 0.5, 0.8333, 0.393], ["Ga", 0.5, 0.3333, 0.393], ["Ga", 0.6667, 0.6667, 0.393], ["Ga", 0.8333, 1.0, 0.393], ["Ga", 0.6667, 0.1667, 0.393], ["Ga", 0.8333, 0.5, 0.393], ["Ga", 0.0, 0.8333, 0.393], ["Ga", 1.0, 0.3333, 0.393], ["N", 0.0, 0.5, 0.3806], ["N", 0.1667, 0.8333, 0.3806], ["N", 0.0, 0.0, 0.3806], ["N", 0.1667, 0.3333, 0.3806], ["N", 0.3333, 0.6667, 0.3806], ["N", 0.3333, 0.1667, 0.3806], ["N", 0.5, 0.5, 0.3806], ["N", 0.6667, 0.8333, 0.3806], ["N", 0.5, 0.0, 0.3806], ["N", 0.6667, 0.3333, 0.3806], ["N", 0.8333, 0.6667, 0.3806], ["N", 0.8333, 0.1667, 0.3806], ["Ga", 0.0, 0.5, 0.3426], ["Ga", 0.1667, 0.8333, 0.3426], ["Ga", 0.0, 0.0, 0.3426], ["Ga", 0.1667, 0.3333, 0.3426], ["Ga", 0.3333, 0.6667, 0.3426], ["Ga", 0.3333, 0.1667, 0.3426], ["Ga", 0.5, 0.5, 0.3426], ["Ga", 0.6667, 0.8333, 0.3426], ["Ga", 0.5, 0.0, 0.3426], ["Ga", 0.6667, 0.3333, 0.3426], ["Ga", 0.8333, 0.6667, 0.3426], ["Ga", 0.8333, 0.1667, 0.3426], ["N", 0.1667, 0.6667, 0.3302], ["N", 0.3333, 1.0, 0.3302], ["N", 0.1667, 0.1667, 0.3302], ["N", 0.3333, 0.5, 0.3302], ["N", 0.5, 0.8333, 0.3302], ["N", 0.5, 0.3333, 0.3302], ["N", 0.6667, 0.6667, 0.3302], ["N", 0.8333, 1.0, 0.3302], ["N", 0.6667, 0.1667, 0.3302], ["N", 0.8333, 0.5, 0.3302], ["N", 0.0, 0.8333, 0.3302], ["N", 1.0, 0.3333, 0.3302], ["H", 0.3333, 1.0, 0.3104], ["H", 0.1667, 0.1667, 0.3104], ["H", 0.3333, 0.5, 0.3104], ["H", 0.5, 0.8333, 0.3104], ["H", 0.6667, 0.6667, 0.3104], ["H", 0.6667, 0.1667, 0.3104], ["H", 0.8333, 0.5, 0.3104], ["H", 0.0, 0.8333, 0.3104], ["H", 1.0, 0.3333, 0.3104], ["Ga", 0.9995, 0.5002, 0.9965], ["Ga", 0.1696, 0.8332, 0.9968], ["Ga", 0.9982, 0.998, 0.0108], ["Ga", 0.1612, 0.3312, 0.0001], ["Ga", 0.3371, 0.66, 0.9951], ["Ga", 0.3361, 0.1685, 0.9978], ["Ga", 0.5084, 0.5005, 0.998], ["Ga", 0.669, 0.8382, 0.9996], ["Ga", 0.5011, 0.9981, 0.9971], ["Ga", 0.6662, 0.3305, 0.0107], ["Ga", 0.8335, 0.6699, 0.0011], ["Ga", 0.836, 0.1717, 0.0031], ["N", 0.1684, 0.6648, 0.0097], ["N", 0.3351, 0.0002, 0.0105], ["N", 0.1669, 0.1667, 0.0131], ["N", 0.336, 0.4944, 0.0108], ["N", 0.4981, 0.8311, 0.0111], ["N", 0.4993, 0.3325, 0.0134], ["N", 0.6673, 0.6707, 0.0126], ["N", 0.8333, 0.003, 0.0146], ["N", 0.6619, 0.1607, 0.0143], ["N", 0.8351, 0.5007, 0.0125], ["N", 0.005, 0.8332, 0.0136], ["N", 0.0017, 0.3405, 0.0134], ["Ga", 0.168, 0.6663, 0.0484], ["Ga", 0.3337, 0.9997, 0.0488], ["Ga", 0.1702, 0.1704, 0.0512], ["Ga", 0.3343, 0.5009, 0.049], ["Ga", 0.4983, 0.8322, 0.0491], ["Ga", 0.4965, 0.3337, 0.0513], ["Ga", 0.6658, 0.667, 0.0501], ["Ga", 0.8303, 0.9995, 0.0522], ["Ga", 0.6648, 0.1623, 0.052], ["Ga", 0.8376, 0.5029, 0.0511], ["Ga", 0.0018, 0.8305, 0.0516], ["Ga", 0.0014, 0.3359, 0.0506], ["N", 0.0, 0.5, 0.0628], ["N", 0.1667, 0.8333, 0.0628], ["N", 0.0, 0.0, 0.0628], ["N", 0.1667, 0.3333, 0.0628], ["N", 0.3333, 0.6667, 0.0628], ["N", 0.3333, 0.1667, 0.0628], ["N", 0.5, 0.5, 0.0628], ["N", 0.6667, 0.8333, 0.0628], ["N", 0.5, 0.0, 0.0628], ["N", 0.6667, 0.3333, 0.0628], ["N", 0.8333, 0.6667, 0.0628], ["N", 0.8333, 0.1667, 0.0628], ["Ga", 0.0, 0.5, 0.1007], ["Ga", 0.1667, 0.8333, 0.1007], ["Ga", 0.0, 0.0, 0.1007], ["Ga", 0.1667, 0.3333, 0.1007], ["Ga", 0.3333, 0.6667, 0.1007], ["Ga", 0.3333, 0.1667, 0.1007], ["Ga", 0.5, 0.5, 0.1007], ["Ga", 0.6667, 0.8333, 0.1007], ["Ga", 0.5, 0.0, 0.1007], ["Ga", 0.6667, 0.3333, 0.1007], ["Ga", 0.8333, 0.6667, 0.1007], ["Ga", 0.8333, 0.1667, 0.1007], ["N", 0.1667, 0.6667, 0.1131], ["N", 0.3333, 1.0, 0.1131], ["N", 0.1667, 0.1667, 0.1131], ["N", 0.3333, 0.5, 0.1131], ["N", 0.5, 0.8333, 0.1131], ["N", 0.5, 0.3333, 0.1131], ["N", 0.6667, 0.6667, 0.1131], ["N", 0.8333, 1.0, 0.1131], ["N", 0.6667, 0.1667, 0.1131], ["N", 0.8333, 0.5, 0.1131], ["N", 0.0, 0.8333, 0.1131], ["N", 1.0, 0.3333, 0.1131], ["Ga", 0.1667, 0.6667, 0.1511], ["Ga", 0.3333, 1.0, 0.1511], ["Ga", 0.1667, 0.1667, 0.1511], ["Ga", 0.3333, 0.5, 0.1511], ["Ga", 0.5, 0.8333, 0.1511], ["Ga", 0.5, 0.3333, 0.1511], ["Ga", 0.6667, 0.6667, 0.1511], ["Ga", 0.8333, 1.0, 0.1511], ["Ga", 0.6667, 0.1667, 0.1511], ["Ga", 0.8333, 0.5, 0.1511], ["Ga", 0.0, 0.8333, 0.1511], ["Ga", 1.0, 0.3333, 0.1511], ["N", 0.0, 0.5, 0.1635], ["N", 0.1667, 0.8333, 0.1635], ["N", 0.0, 0.0, 0.1635], ["N", 0.1667, 0.3333, 0.1635], ["N", 0.3333, 0.6667, 0.1635], ["N", 0.3333, 0.1667, 0.1635], ["N", 0.5, 0.5, 0.1635], ["N", 0.6667, 0.8333, 0.1635], ["N", 0.5, 0.0, 0.1635], ["N", 0.6667, 0.3333, 0.1635], ["N", 0.8333, 0.6667, 0.1635], ["N", 0.8333, 0.1667, 0.1635], ["Ga", 0.0, 0.5, 0.2014], ["Ga", 0.1667, 0.8333, 0.2014], ["Ga", 0.0, 0.0, 0.2014], ["Ga", 0.1667, 0.3333, 0.2014], ["Ga", 0.3333, 0.6667, 0.2014], ["Ga", 0.3333, 0.1667, 0.2014], ["Ga", 0.5, 0.5, 0.2014], ["Ga", 0.6667, 0.8333, 0.2014], ["Ga", 0.5, 0.0, 0.2014], ["Ga", 0.6667, 0.3333, 0.2014], ["Ga", 0.8333, 0.6667, 0.2014], ["Ga", 0.8333, 0.1667, 0.2014], ["N", 0.1667, 0.6667, 0.2139], ["N", 0.3333, 1.0, 0.2139], ["N", 0.1667, 0.1667, 0.2139], ["N", 0.3333, 0.5, 0.2139], ["N", 0.5, 0.8333, 0.2139], ["N", 0.5, 0.3333, 0.2139], ["N", 0.6667, 0.6667, 0.2139], ["N", 0.8333, 1.0, 0.2139], ["N", 0.6667, 0.1667, 0.2139], ["N", 0.8333, 0.5, 0.2139], ["N", 0.0, 0.8333, 0.2139], ["N", 1.0, 0.3333, 0.2139], ["H", 0.3333, 1.0, 0.2336], ["H", 0.1667, 0.1667, 0.2336], ["H", 0.3333, 0.5, 0.2336], ["H", 0.5, 0.8333, 0.2336], ["H", 0.6667, 0.6667, 0.2336], ["H", 0.6667, 0.1667, 0.2336], ["H", 0.8333, 0.5, 0.2336], ["H", 0.0, 0.8333, 0.2336], ["H", 1.0, 0.3333, 0.2336], ["Sr", 0.3841, 0.0261, 0.8435], ["O", 0.91, 0.1053, 0.9303], ["O", 0.5956, 0.192, 0.6764], ["Sr", 0.4621, 0.9186, 0.664], ["Hf", 0.1627, 0.2701, 0.8821], ["Sr", 0.1998, 0.9809, 0.8974], ["O", 0.7984, 0.2253, 0.579], ["O", 0.3593, 0.0523, 0.6371], ["Sr", 0.5797, 0.3412, 0.7144], ["O", 0.0723, 0.5459, 0.5805], ["O", 0.948, 0.4719, 0.8559], ["O", 0.5291, 0.8135, 0.7638], ["Hf", 0.4628, 0.2333, 0.654], ["Hf", 0.7396, 0.73, 0.8309], ["O", 0.9767, 0.3036, 0.6329], ["O", 0.9618, 0.6045, 0.6828], ["O", 0.7715, 0.5799, 0.5791], ["Sr", 0.2277, 0.1148, 0.6009], ["Sr", 0.1872, 0.6074, 0.8696], ["O", 0.3243, 0.1952, 0.9641], ["O", 0.8774, 0.8234, 0.801], ["Sr", 0.6929, 0.6999, 0.9385], ["O", 0.2902, 0.4499, 0.8648], ["O", 0.0937, 0.1071, 0.7354], ["Sr", 0.1501, 0.2706, 0.775], ["O", 0.5459, 0.6521, 0.6246], ["O", 0.1095, 0.7001, 0.9085], ["Hf", 0.7037, 0.0305, 0.9421], ["Hf", 0.5242, 0.7943, 0.6048], ["Hf", 0.8515, 0.6628, 0.7052], ["O", 0.6846, 0.8423, 0.5801], ["O", 0.5547, 0.7955, 0.6909], ["O", 0.7962, 0.5489, 0.9209], ["Sr", 0.6807, 0.3621, 0.9487], ["O", 0.1139, 0.3023, 0.9653], ["O", 0.5269, 0.0061, 0.9616], ["Sr", 0.8331, 0.2623, 0.88], ["Sr", 0.9244, 0.8048, 0.5991], ["Sr", 0.2138, 0.4578, 0.6149], ["O", 0.6434, 0.9618, 0.6281], ["O", 0.5504, 0.4951, 0.9639], ["O", 0.8181, 0.1943, 0.9694], ["Sr", 0.8745, 0.6186, 0.8767], ["Sr", 0.1569, 0.602, 0.7052], ["Hf", 0.2138, 0.7394, 0.596], ["O", 0.9965, 0.9778, 0.6347], ["O", 0.6241, 0.3423, 0.6281], ["O", 0.9702, 0.4881, 0.9601], ["O", 0.2397, 0.1535, 0.8622], ["Sr", 0.8229, 0.304, 0.8207], ["O", 0.6646, 0.5818, 0.6905], ["O", 0.0563, 0.6979, 0.6201], ["O", 0.9656, 0.8472, 0.9214], ["Sr", 0.3434, 0.8149, 0.9331], ["Sr", 0.8782, 0.0943, 0.6051], ["O", 0.3746, 0.9338, 0.888], ["O", 0.3509, 0.2334, 0.6867], ["Sr", 0.5426, 0.9643, 0.7297], ["O", 0.966, 0.8727, 0.6934], ["O", 0.7675, 0.235, 0.9243], ["O", 0.3504, 0.3197, 0.6346], ["O", 0.6377, 0.8936, 0.9121], ["Sr", 0.8754, 0.4527, 0.609], ["Sr", 0.7864, 0.613, 0.7741], ["O", 0.2049, 0.1966, 0.9141], ["Sr", 0.4431, 0.3963, 0.8407], ["Sr", 0.5522, 0.9054, 0.8665], ["Sr", 0.1106, 0.8338, 0.6595], ["Sr", 0.4383, 0.7045, 0.8046], ["O", 0.1189, 0.4318, 0.7422], ["O", 0.2402, 0.3295, 0.5804], ["O", 0.3476, 0.7899, 0.8371], ["O", 0.8248, 0.5218, 0.7322], ["O", 0.9004, 0.0919, 0.6868], ["Sr", 0.8535, 0.2825, 0.6716], ["Sr", 0.2582, 0.0299, 0.7183], ["Sr", 0.8738, 0.3185, 0.7546], ["O", 0.3382, 0.7512, 0.6262], ["O", 0.1579, 0.8297, 0.9612], ["O", 0.0077, 0.0232, 0.5784], ["Sr", 0.2426, 0.3433, 0.7177], ["O", 0.9336, 0.1975, 0.7938], ["O", 0.2886, 0.2159, 0.8044], ["O", 0.6558, 0.8489, 0.8294], ["O", 0.3495, 0.6514, 0.5806], ["O", 0.8565, 0.6872, 0.967], ["O", 0.7147, 0.8859, 0.9657], ["O", 0.4458, 0.9195, 0.5801], ["O", 0.9748, 0.1562, 0.866], ["Sr", 0.8656, 0.9471, 0.8921], ["O", 0.6333, 0.1416, 0.8488], ["O", 0.3506, 0.6386, 0.9606], ["O", 0.4741, 0.132, 0.741], ["O", 0.1664, 0.8725, 0.5783], ["O", 0.7954, 0.0639, 0.7389], ["Hf", 0.985, 0.6861, 0.9377], ["Sr", 0.5747, 0.1278, 0.6039], ["Sr", 0.1202, 0.1981, 0.6609], ["Sr", 0.458, 0.557, 0.6668], ["Hf", 0.9079, 0.9952, 0.7201], ["Sr", 0.5587, 0.6705, 0.7318], ["O", 0.2779, 0.8532, 0.696], ["Sr", 0.4898, 0.2853, 0.7766], ["Sr", 0.7669, 0.9535, 0.7829], ["O", 0.9154, 0.8398, 0.856], ["O", 0.7423, 0.3781, 0.7853], ["Sr", 0.0791, 0.055, 0.9509], ["O", 0.2177, 0.4513, 0.6795], ["O", 0.6611, 0.5785, 0.8582], ["O", 0.4543, 0.4231, 0.7425], ["Hf", 0.9724, 0.3125, 0.9405], ["Sr", 0.7688, 0.8724, 0.6618], ["O", 0.8107, 0.7907, 0.7358], ["Sr", 0.0498, 0.0525, 0.829], ["Sr", 0.3298, 0.405, 0.9425], ["O", 0.4759, 0.224, 0.5723], ["O", 0.0859, 0.3781, 0.9077], ["Sr", 0.5324, 0.4533, 0.5996], ["O", 0.5902, 0.5802, 0.8055]]}, "structure_after_r2scan": {"lattice_angstrom": [[9.567, 5.524, 0.0], [-9.567, 5.524, 0.0], [0.0, 0.0, 51.57]], "sites_fractional": [["Ga", 0.0139, 0.5054, 0.5459], ["Ga", 0.1631, 0.8427, 0.543], ["Ga", 0.9986, 0.0041, 0.5441], ["Ga", 0.1705, 0.3273, 0.5479], ["Ga", 0.3375, 0.6664, 0.5455], ["Ga", 0.3474, 0.1729, 0.5444], ["Ga", 0.5006, 0.5045, 0.5352], ["Ga", 0.6716, 0.8403, 0.5447], ["Ga", 0.4866, 0.984, 0.5452], ["Ga", 0.6685, 0.3303, 0.5409], ["Ga", 0.8229, 0.6499, 0.5452], ["Ga", 0.8266, 0.1782, 0.5456], ["N", 0.1737, 0.6756, 0.5322], ["N", 0.3337, 0.002, 0.5309], ["N", 0.1747, 0.1665, 0.5322], ["N", 0.3296, 0.4975, 0.5316], ["N", 0.5014, 0.8285, 0.5313], ["N", 0.5083, 0.341, 0.5296], ["N", 0.6697, 0.6713, 0.5311], ["N", 0.8329, 0.0108, 0.5321], ["N", 0.6528, 0.1574, 0.5312], ["N", 0.8401, 0.494, 0.5318], ["N", 0.9876, 0.8267, 0.5323], ["N", 0.0061, 0.335, 0.5334], ["Ga", 0.1678, 0.6682, 0.4944], ["Ga", 0.334, 0.0002, 0.4937], ["Ga", 0.168, 0.1671, 0.4946], ["Ga", 0.3291, 0.4995, 0.4933], ["Ga", 0.5001, 0.8328, 0.494], ["Ga", 0.5001, 0.3318, 0.492], ["Ga", 0.6702, 0.6706, 0.493], ["Ga", 0.8334, 0.0022, 0.4944], ["Ga", 0.6646, 0.1637, 0.4935], ["Ga", 0.8355, 0.5, 0.4938], ["Ga", 0.9983, 0.8328, 0.4943], ["Ga", 0.001, 0.3334, 0.4951], ["N", 0.0, 0.5, 0.4813], ["N", 0.1667, 0.8333, 0.4813], ["N", 0.0, 0.0, 0.4813], ["N", 0.1667, 0.3333, 0.4813], ["N", 0.3333, 0.6667, 0.4813], ["N", 0.3333, 0.1667, 0.4813], ["N", 0.5, 0.5, 0.4813], ["N", 0.6667, 0.8333, 0.4813], ["N", 0.5, 0.0, 0.4813], ["N", 0.6667, 0.3333, 0.4813], ["N", 0.8333, 0.6667, 0.4813], ["N", 0.8333, 0.1667, 0.4813], ["Ga", 0.0, 0.5, 0.4433], ["Ga", 0.1667, 0.8333, 0.4433], ["Ga", 0.0, 0.0, 0.4433], ["Ga", 0.1667, 0.3333, 0.4433], ["Ga", 0.3333, 0.6667, 0.4433], ["Ga", 0.3333, 0.1667, 0.4433], ["Ga", 0.5, 0.5, 0.4433], ["Ga", 0.6667, 0.8333, 0.4433], ["Ga", 0.5, 0.0, 0.4433], ["Ga", 0.6667, 0.3333, 0.4433], ["Ga", 0.8333, 0.6667, 0.4433], ["Ga", 0.8333, 0.1667, 0.4433], ["N", 0.1667, 0.6667, 0.4309], ["N", 0.3333, 1.0, 0.4309], ["N", 0.1667, 0.1667, 0.4309], ["N", 0.3333, 0.5, 0.4309], ["N", 0.5, 0.8333, 0.4309], ["N", 0.5, 0.3333, 0.4309], ["N", 0.6667, 0.6667, 0.4309], ["N", 0.8333, 1.0, 0.4309], ["N", 0.6667, 0.1667, 0.4309], ["N", 0.8333, 0.5, 0.4309], ["N", 0.0, 0.8333, 0.4309], ["N", 1.0, 0.3333, 0.4309], ["Ga", 0.1667, 0.6667, 0.393], ["Ga", 0.3333, 1.0, 0.393], ["Ga", 0.1667, 0.1667, 0.393], ["Ga", 0.3333, 0.5, 0.393], ["Ga", 0.5, 0.8333, 0.393], ["Ga", 0.5, 0.3333, 0.393], ["Ga", 0.6667, 0.6667, 0.393], ["Ga", 0.8333, 1.0, 0.393], ["Ga", 0.6667, 0.1667, 0.393], ["Ga", 0.8333, 0.5, 0.393], ["Ga", 0.0, 0.8333, 0.393], ["Ga", 1.0, 0.3333, 0.393], ["N", 0.0, 0.5, 0.3806], ["N", 0.1667, 0.8333, 0.3806], ["N", 0.0, 0.0, 0.3806], ["N", 0.1667, 0.3333, 0.3806], ["N", 0.3333, 0.6667, 0.3806], ["N", 0.3333, 0.1667, 0.3806], ["N", 0.5, 0.5, 0.3806], ["N", 0.6667, 0.8333, 0.3806], ["N", 0.5, 0.0, 0.3806], ["N", 0.6667, 0.3333, 0.3806], ["N", 0.8333, 0.6667, 0.3806], ["N", 0.8333, 0.1667, 0.3806], ["Ga", 0.0, 0.5, 0.3426], ["Ga", 0.1667, 0.8333, 0.3426], ["Ga", 0.0, 0.0, 0.3426], ["Ga", 0.1667, 0.3333, 0.3426], ["Ga", 0.3333, 0.6667, 0.3426], ["Ga", 0.3333, 0.1667, 0.3426], ["Ga", 0.5, 0.5, 0.3426], ["Ga", 0.6667, 0.8333, 0.3426], ["Ga", 0.5, 0.0, 0.3426], ["Ga", 0.6667, 0.3333, 0.3426], ["Ga", 0.8333, 0.6667, 0.3426], ["Ga", 0.8333, 0.1667, 0.3426], ["N", 0.1667, 0.6667, 0.3302], ["N", 0.3333, 1.0, 0.3302], ["N", 0.1667, 0.1667, 0.3302], ["N", 0.3333, 0.5, 0.3302], ["N", 0.5, 0.8333, 0.3302], ["N", 0.5, 0.3333, 0.3302], ["N", 0.6667, 0.6667, 0.3302], ["N", 0.8333, 1.0, 0.3302], ["N", 0.6667, 0.1667, 0.3302], ["N", 0.8333, 0.5, 0.3302], ["N", 0.0, 0.8333, 0.3302], ["N", 1.0, 0.3333, 0.3302], ["H", 0.3333, 1.0, 0.3104], ["H", 0.1667, 0.1667, 0.3104], ["H", 0.3333, 0.5, 0.3104], ["H", 0.5, 0.8333, 0.3104], ["H", 0.6667, 0.6667, 0.3104], ["H", 0.6667, 0.1667, 0.3104], ["H", 0.8333, 0.5, 0.3104], ["H", 0.0, 0.8333, 0.3104], ["H", 1.0, 0.3333, 0.3104], ["Ga", 0.0004, 0.5004, 0.9968], ["Ga", 0.1665, 0.8314, 0.9968], ["Ga", 0.9976, 0.9969, 0.0099], ["Ga", 0.1587, 0.3299, 0.9998], ["Ga", 0.3348, 0.6612, 0.9952], ["Ga", 0.3358, 0.1668, 0.9972], ["Ga", 0.5044, 0.4984, 0.9974], ["Ga", 0.6662, 0.8357, 0.9998], ["Ga", 0.4998, 0.9989, 0.997], ["Ga", 0.6681, 0.3325, 0.0085], ["Ga", 0.832, 0.6699, 0.0008], ["Ga", 0.8345, 0.1699, 0.0035], ["N", 0.1676, 0.6651, 0.0102], ["N", 0.333, 0.9986, 0.0106], ["N", 0.1672, 0.1662, 0.0125], ["N", 0.3334, 0.4941, 0.0107], ["N", 0.4969, 0.8321, 0.0112], ["N", 0.4998, 0.3321, 0.0128], ["N", 0.6643, 0.6678, 0.0124], ["N", 0.8324, 0.001, 0.0144], ["N", 0.6613, 0.162, 0.0141], ["N", 0.8359, 0.5023, 0.0123], ["N", 0.0036, 0.8325, 0.0137], ["N", 0.0003, 0.3394, 0.0135], ["Ga", 0.1679, 0.6665, 0.0484], ["Ga", 0.3334, 0.9993, 0.0487], ["Ga", 0.1701, 0.1701, 0.0508], ["Ga", 0.3341, 0.5008, 0.0488], ["Ga", 0.4979, 0.8325, 0.049], ["Ga", 0.4974, 0.3337, 0.0507], ["Ga", 0.6653, 0.6665, 0.0499], ["Ga", 0.8304, 0.9993, 0.052], ["Ga", 0.6643, 0.1632, 0.0515], ["Ga", 0.8369, 0.5024, 0.0507], ["Ga", 0.0017, 0.8307, 0.0513], ["Ga", 0.0014, 0.336, 0.0505], ["N", 0.0, 0.5, 0.0628], ["N", 0.1667, 0.8333, 0.0628], ["N", 0.0, 0.0, 0.0628], ["N", 0.1667, 0.3333, 0.0628], ["N", 0.3333, 0.6667, 0.0628], ["N", 0.3333, 0.1667, 0.0628], ["N", 0.5, 0.5, 0.0628], ["N", 0.6667, 0.8333, 0.0628], ["N", 0.5, 0.0, 0.0628], ["N", 0.6667, 0.3333, 0.0628], ["N", 0.8333, 0.6667, 0.0628], ["N", 0.8333, 0.1667, 0.0628], ["Ga", 0.0, 0.5, 0.1007], ["Ga", 0.1667, 0.8333, 0.1007], ["Ga", 0.0, 0.0, 0.1007], ["Ga", 0.1667, 0.3333, 0.1007], ["Ga", 0.3333, 0.6667, 0.1007], ["Ga", 0.3333, 0.1667, 0.1007], ["Ga", 0.5, 0.5, 0.1007], ["Ga", 0.6667, 0.8333, 0.1007], ["Ga", 0.5, 0.0, 0.1007], ["Ga", 0.6667, 0.3333, 0.1007], ["Ga", 0.8333, 0.6667, 0.1007], ["Ga", 0.8333, 0.1667, 0.1007], ["N", 0.1667, 0.6667, 0.1131], ["N", 0.3333, 1.0, 0.1131], ["N", 0.1667, 0.1667, 0.1131], ["N", 0.3333, 0.5, 0.1131], ["N", 0.5, 0.8333, 0.1131], ["N", 0.5, 0.3333, 0.1131], ["N", 0.6667, 0.6667, 0.1131], ["N", 0.8333, 1.0, 0.1131], ["N", 0.6667, 0.1667, 0.1131], ["N", 0.8333, 0.5, 0.1131], ["N", 0.0, 0.8333, 0.1131], ["N", 1.0, 0.3333, 0.1131], ["Ga", 0.1667, 0.6667, 0.1511], ["Ga", 0.3333, 1.0, 0.1511], ["Ga", 0.1667, 0.1667, 0.1511], ["Ga", 0.3333, 0.5, 0.1511], ["Ga", 0.5, 0.8333, 0.1511], ["Ga", 0.5, 0.3333, 0.1511], ["Ga", 0.6667, 0.6667, 0.1511], ["Ga", 0.8333, 1.0, 0.1511], ["Ga", 0.6667, 0.1667, 0.1511], ["Ga", 0.8333, 0.5, 0.1511], ["Ga", 0.0, 0.8333, 0.1511], ["Ga", 1.0, 0.3333, 0.1511], ["N", 0.0, 0.5, 0.1635], ["N", 0.1667, 0.8333, 0.1635], ["N", 0.0, 0.0, 0.1635], ["N", 0.1667, 0.3333, 0.1635], ["N", 0.3333, 0.6667, 0.1635], ["N", 0.3333, 0.1667, 0.1635], ["N", 0.5, 0.5, 0.1635], ["N", 0.6667, 0.8333, 0.1635], ["N", 0.5, 0.0, 0.1635], ["N", 0.6667, 0.3333, 0.1635], ["N", 0.8333, 0.6667, 0.1635], ["N", 0.8333, 0.1667, 0.1635], ["Ga", 0.0, 0.5, 0.2014], ["Ga", 0.1667, 0.8333, 0.2014], ["Ga", 0.0, 0.0, 0.2014], ["Ga", 0.1667, 0.3333, 0.2014], ["Ga", 0.3333, 0.6667, 0.2014], ["Ga", 0.3333, 0.1667, 0.2014], ["Ga", 0.5, 0.5, 0.2014], ["Ga", 0.6667, 0.8333, 0.2014], ["Ga", 0.5, 0.0, 0.2014], ["Ga", 0.6667, 0.3333, 0.2014], ["Ga", 0.8333, 0.6667, 0.2014], ["Ga", 0.8333, 0.1667, 0.2014], ["N", 0.1667, 0.6667, 0.2139], ["N", 0.3333, 1.0, 0.2139], ["N", 0.1667, 0.1667, 0.2139], ["N", 0.3333, 0.5, 0.2139], ["N", 0.5, 0.8333, 0.2139], ["N", 0.5, 0.3333, 0.2139], ["N", 0.6667, 0.6667, 0.2139], ["N", 0.8333, 1.0, 0.2139], ["N", 0.6667, 0.1667, 0.2139], ["N", 0.8333, 0.5, 0.2139], ["N", 0.0, 0.8333, 0.2139], ["N", 1.0, 0.3333, 0.2139], ["H", 0.3333, 1.0, 0.2336], ["H", 0.1667, 0.1667, 0.2336], ["H", 0.3333, 0.5, 0.2336], ["H", 0.5, 0.8333, 0.2336], ["H", 0.6667, 0.6667, 0.2336], ["H", 0.6667, 0.1667, 0.2336], ["H", 0.8333, 0.5, 0.2336], ["H", 0.0, 0.8333, 0.2336], ["H", 1.0, 0.3333, 0.2336], ["Sr", 0.3856, 0.0399, 0.8458], ["O", 0.9015, 0.0972, 0.9303], ["O", 0.5879, 0.2045, 0.677], ["Sr", 0.4566, 0.9302, 0.6647], ["Hf", 0.1616, 0.2675, 0.8825], ["Sr", 0.1599, 0.9514, 0.892], ["O", 0.789, 0.2294, 0.578], ["O", 0.3499, 0.0606, 0.6384], ["Sr", 0.5736, 0.3583, 0.7145], ["O", 0.0627, 0.5491, 0.5806], ["O", 0.9383, 0.4726, 0.857], ["O", 0.5249, 0.8301, 0.7655], ["Hf", 0.455, 0.2432, 0.6545], ["Hf", 0.745, 0.7469, 0.8321], ["O", 0.962, 0.3108, 0.633], ["O", 0.9593, 0.6259, 0.6836], ["O", 0.7656, 0.5805, 0.5784], ["Sr", 0.2115, 0.1184, 0.6024], ["Sr", 0.177, 0.6055, 0.8703], ["O", 0.3345, 0.1874, 0.9629], ["O", 0.8806, 0.848, 0.8018], ["Sr", 0.6847, 0.6931, 0.9382], ["O", 0.2874, 0.4544, 0.8677], ["O", 0.0875, 0.1286, 0.7358], ["Sr", 0.1418, 0.2986, 0.7749], ["O", 0.5464, 0.6639, 0.6255], ["O", 0.0938, 0.6928, 0.9087], ["Hf", 0.6975, 0.0241, 0.9423], ["Hf", 0.5192, 0.8018, 0.6053], ["Hf", 0.8495, 0.6828, 0.7062], ["O", 0.676, 0.8395, 0.5801], ["O", 0.5431, 0.8036, 0.6914], ["O", 0.7784, 0.527, 0.9233], ["Sr", 0.5882, 0.2981, 0.9413], ["O", 0.1094, 0.2969, 0.9652], ["O", 0.5226, 0.0162, 0.9613], ["Sr", 0.8324, 0.2607, 0.8805], ["Sr", 0.9086, 0.8037, 0.6008], ["Sr", 0.2032, 0.4623, 0.6175], ["O", 0.6377, 0.9714, 0.6278], ["O", 0.5329, 0.488, 0.9629], ["O", 0.8158, 0.1852, 0.9698], ["Sr", 0.859, 0.6128, 0.8787], ["Sr", 0.1517, 0.6164, 0.7043], ["Hf", 0.2039, 0.7406, 0.5967], ["O", 0.9858, 0.985, 0.6351], ["O", 0.6151, 0.3498, 0.6283], ["O", 0.9791, 0.4917, 0.9607], ["O", 0.2431, 0.1633, 0.8609], ["Sr", 0.8111, 0.3152, 0.8212], ["O", 0.6658, 0.6047, 0.6903], ["O", 0.0487, 0.7013, 0.6208], ["O", 0.9458, 0.8298, 0.9201], ["Sr", 0.3315, 0.8222, 0.9334], ["Sr", 0.8734, 0.103, 0.6055], ["O", 0.3668, 0.9464, 0.89], ["O", 0.3453, 0.2483, 0.687], ["Sr", 0.531, 0.9786, 0.7311], ["O", 0.9674, 0.8947, 0.6942], ["O", 0.7568, 0.2278, 0.9249], ["O", 0.3424, 0.3299, 0.6351], ["O", 0.6262, 0.8887, 0.9124], ["Sr", 0.8662, 0.4545, 0.6094], ["Sr", 0.7947, 0.6359, 0.7752], ["O", 0.2037, 0.1876, 0.9134], ["Sr", 0.4402, 0.4128, 0.8411], ["Sr", 0.5405, 0.907, 0.8685], ["Sr", 0.1055, 0.8473, 0.6601], ["Sr", 0.4421, 0.7209, 0.8064], ["O", 0.1057, 0.4475, 0.7406], ["O", 0.2045, 0.325, 0.5823], ["O", 0.3419, 0.7955, 0.8389], ["O", 0.8154, 0.5378, 0.7326], ["O", 0.8926, 0.1047, 0.6868], ["Sr", 0.8459, 0.292, 0.6727], ["Sr", 0.2497, 0.0446, 0.7192], ["Sr", 0.8616, 0.3351, 0.7546], ["O", 0.3347, 0.7614, 0.6264], ["O", 0.1471, 0.8241, 0.9615], ["O", 0.9931, 0.0162, 0.5786], ["Sr", 0.2348, 0.3607, 0.7173], ["O", 0.9224, 0.2193, 0.793], ["O", 0.2843, 0.2544, 0.804], ["O", 0.662, 0.8655, 0.832], ["O", 0.3428, 0.6543, 0.5813], ["O", 0.8558, 0.7031, 0.9671], ["O", 0.6986, 0.8766, 0.9657], ["O", 0.4472, 0.9255, 0.5796], ["O", 0.9748, 0.1556, 0.8664], ["Sr", 0.8518, 0.941, 0.8918], ["O", 0.6293, 0.1488, 0.8505], ["O", 0.3427, 0.6427, 0.9606], ["O", 0.4688, 0.1525, 0.7417], ["O", 0.1604, 0.8732, 0.5784], ["O", 0.7857, 0.0773, 0.7389], ["Hf", 0.967, 0.6671, 0.9387], ["Sr", 0.5594, 0.1333, 0.6038], ["Sr", 0.1127, 0.2042, 0.662], ["Sr", 0.4524, 0.568, 0.6674], ["Hf", 0.9027, 0.0126, 0.7206], ["Sr", 0.5572, 0.6902, 0.7328], ["O", 0.2753, 0.8702, 0.6969], ["Sr", 0.4845, 0.3132, 0.7768], ["Sr", 0.7646, 0.9732, 0.7837], ["O", 0.9288, 0.8459, 0.8566], ["O", 0.7348, 0.3974, 0.7862], ["Sr", 0.0816, 0.0483, 0.9493], ["O", 0.2067, 0.4594, 0.6776], ["O", 0.6562, 0.6007, 0.8603], ["O", 0.4454, 0.4422, 0.7415], ["Hf", 0.9602, 0.3076, 0.9413], ["Sr", 0.7601, 0.881, 0.6627], ["O", 0.8096, 0.8098, 0.7362], ["Sr", 0.0543, 0.0664, 0.8283], ["Sr", 0.314, 0.4179, 0.9407], ["O", 0.4282, 0.2146, 0.5769], ["O", 0.0813, 0.3708, 0.9093], ["Sr", 0.5221, 0.4578, 0.6005], ["O", 0.5996, 0.6017, 0.8064]]}, "definitions": "The barrier for holes is the channel's valence edge less the insulator's, and that for electrons is the insulator's conduction edge less the channel's. By our own rule, the glass's valence edge passes over one filled level for every 20 anions, which in oxides usually puts it 0.2 to 0.7 eV under the highest, and with nitrogen can put it further. Its conduction edge passes over up to as many empty levels that are spread over fewer than ten atoms.", "run_times": ["r²SCAN and HSE06 on the channel's crystal (4 atoms): 11 s on 16 vCPUs (Intel Xeon).", "melt, quench and vibrations of the glass with PET-MAD, 6 runs (99 atoms): 2,639 to 2,759 s each on 4 vCPUs (AMD EPYC).", "r²SCAN relaxation of the glass in the DFT code, 6 runs (99 atoms): 403 to 711 s each on 16 vCPUs (AMD EPYC).", "levels of the glass in the DFT code, once with HSE06 and twice with dielectric-dependent PBE0, 6 runs (99 atoms): 349 to 619 s each on 16 vCPUs (AMD EPYC).", "melt and quench of the insulator on the channel with PET-MAD, 10 runs (287 atoms): 746 to 2,207 s each on 16 vCPUs (AMD EPYC, Intel Xeon).", "r²SCAN relaxation of the stack in the DFT code, 10 runs (377 atoms): 591 to 1,157 s each on 16 vCPUs (AMD EPYC, Intel Xeon)."]}